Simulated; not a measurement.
{"formula": "Co4Zn5", "space_group": "I4/mmm", "property": "relaxed structure and formation energy", "method": {"name": "r²SCAN", "program": "dft", "known_error": "On magnetic metals in our tests, it missed measured formation enthalpies by 0.08 eV per atom and volumes by 2% on average. Its competing phases and elements may have used any of our builds. Put on one zero, their energies agreed within 0.13 meV per atom in nine of ten, but about one magnetic run in fifty ended in another state."}, "notes": ["A learned potential took the relaxation's first steps, and DFT finished it. No distortion of lower symmetry was looked for, except any that an order of spins or orbitals brings, so the crystal may be unstable against one.", "The hull is built from a list of measured and predicted phases of these elements, in the same method. Most of those were relaxed by a learned potential and then loosely by DFT, which in a few left the potential's cell as it was.", "In our tests the cohesive energies of 22 transition metals missed by 0.4 eV per atom on average, and a compound carries its elements' errors in proportion.", "The states at the Fermi level are averaged over about 0.1 eV.", "A label such as Zn1 counts that element's sites, in the structure's order.", "The formation energy is relative to ferromagnetic fcc Co (lower in r²SCAN than its usual form) and hcp Zn.", "Our list of phases has no other structure of this formula, so none was compared.", "r²SCAN puts the magnetic metals Cr, Fe and Co too low in energy beside many of their compounds, so one that has been made can seem unstable, most of all where that element is among its competing phases. In our tests, the formation energies of CoSb, Co₂P, Zr₂Co, HfCo₂, FeGe, FeSi and Cr₃Si lay about 0.1 to 0.2 eV per atom above measured ones, but those of Pt's alloys with Cr or Fe (CrPt₃, FePt, FePt₃ and Fe₃Pt) lay about as far below.", "r²SCAN can give a metal moments that are too large, or that the real one lacks, and can choose the wrong order."], "structure": {"cell": {"a": 7.737, "c": 3.691}, "sites": [["Co", "8i", 0.3385, 0, 0], ["Zn", "2a", 0, 0, 0], ["Zn", "8h", 0.3298, 0.3298, 0]], "relaxed_in": "r²SCAN", "before_relaxation": {"source": "a calculated one from the Alexandria database", "space_group": "I4/mmm", "cell": {"a": 7.735, "c": 3.74}, "sites": [["Co", "8i", 0.3448, 0, 0], ["Zn", "2a", 0, 0, 0], ["Zn", "8h", 0.3293, 0.3293, 0]]}}, "values": {"formation_energy_eV_per_atom": 0.002, "energy_above_hull_meV_per_atom": 66, "cohesive_energy_eV_per_atom": 2.92, "band_gap_eV": 0.0, "states_at_fermi_level_per_eV_per_atom": 0.42, "unenhanced_sommerfeld_coefficient_mJ_per_K2_per_mol_of_atoms": 1.0, "density_g_per_cm3": 8.46, "volume_Å3_per_atom": 12.28, "magnetic_order": "ferromagnetic", "kind_of_order_is_decided_in_this_method": true, "net_moment_μB_per_formula_unit": 6.4, "dimensions_of_bonding": 3, "is_polar": false, "nearest_neighbours_Å": {"Co–Co": 2.5, "Zn–Zn": 2.54, "Co–Zn": 2.55}, "neighbours": {"Co": "5 Co (1 at 2.50 and 4 at 2.55 Å) and 7 Zn (2 at 2.55, 4 at 2.61 and 1 at 2.62 Å) [cuboctahedron]", "Zn1": "4 Co at 2.62 Å and 8 Zn at 2.62 Å [cuboctahedron]", "Zn2": "6 Zn (2 at 2.54, 2 at 2.62 and 2 at 2.63 Å) and 6 Co (2 at 2.55 and 4 at 2.61 Å) [cuboctahedron]"}, "lowest_mixture_of_other_formulas": [{"formula": "Co2Zn3", "space_group": "P4_132", "share_of_atoms": 0.926, "formation_energy_eV_per_atom": -0.069, "structure_is_from": "our own calculations"}, {"formula": "Co", "share_of_atoms": 0.074}], "energy_above_that_mixture_meV_per_atom": 66}, "notes_on_the_results": {"notes": ["The relaxed crystal is itself among the listed phases, one from Alexandria."]}, "run_times": {"relaxation_and_ground_state": ["The learned potential PET-OMat, first guess at the structure, which DFT may not use (9 atoms): 7 s on 4 vCPUs (AMD EPYC).", "r²SCAN single point, 8 runs: from 8 s (9 atoms, 81 k-points, spin-polarised) to 25 s (9 atoms, 375 k-points, spin-polarised, light settings) on 4 vCPUs (AMD EPYC), summing to 2.3 min.", "r²SCAN single point, 11 runs (spin-polarised): from 7 s (18 atoms, 192 k-points, light settings) to 31 s (18 atoms, 648 k-points) on 16 vCPUs, summing to 2.8 min.", "r²SCAN relaxation, 5 runs (spin-polarised): from 13 s (9 atoms, 320 k-points, 6 steps) to 30 s (9 atoms, 1,296 k-points, 7 steps) on 16 vCPUs (AMD EPYC), summing to 92 s.", "r²SCAN single point with band energies (9 atoms, 1,296 k-points, bands at 229 k-points, spin-polarised): 20 s on 16 vCPUs (AMD EPYC).", "Together these used 85 vCPU-minutes."]}}